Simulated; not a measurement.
{"molecule": "WF4", "what": "How tungsten tetrafluoride ionises, takes up an electron and breaks into ions, in the gas", "formula": "F4W", "about": "Each species is calculated as one molecule in vacuum, in its lowest form found. Molecules are chosen to fill series, and some have never been made.", "series": ["The ions of MF4, in the gas", "The ions of WF3X, in the gas", "The ions of WX4, in the gas", "The ions of WHₙF4, in the gas", "The ions of WH₄₋ₙFₙ, in the gas", "The ions of WFₙ, in the gas", "The ions of WF4Clₙ, in the gas", "The ions of WF₄₋ₙClₙ, in the gas", "The ions of WF₄₋ₙ(NH2)ₙ, in the gas", "The ions of WF₄₋ₙ(OH)ₙ, in the gas", "Ions by the loss of F from MF4, in the gas", "Ions by the loss of F from WF3X, in the gas", "Ions by the loss of X from WF3X, in the gas", "Ions by the loss of X from WX4, in the gas", "Ions by the loss of F from WHₙF4, in the gas", "Ions by the loss of F from WH₄₋ₙFₙ, in the gas", "Ions by the loss of F from WFₙ, in the gas", "Ions by the loss of F from WF4Clₙ, in the gas", "Ions by the loss of F from WF₄₋ₙClₙ, in the gas"], "method": {"program": "PySCF 2.15.1, with density fitting. Our own code converges most of its orbitals, by direct minimisation, moves the atoms, and does some of its sums in a faster order.", "structures": "Relaxed in ωB97X-D3(BJ) and def2-TZVP (def2-SVP on C and H past 12 atoms), with core potentials beyond Kr, and with diffuse s and p functions for an anion. Differences of its forces gave the harmonic vibrations. Hirshfeld's charges and spins rest on spherical, spin-restricted Hartree–Fock atoms in their ground configurations, with fractional fillings.", "search": "A neutral's shapes, conformers and spins were searched with the learned potential OrbMol-v2, and then with DFT. Each ion was relaxed in its likely spins, first in def2-SVP, from the neutral's structure, from forms that the potential proposed and, with up to 8 atoms, from stretched and bent ones. It's the lowest form that any start reached, even if its bonds changed. Other isomers weren't searched for, and may lie lower.", "energies": "Differences of single points on those structures, with all electrons and scalar relativity (X2C), in x2c-TZVPPall with diffuse s, p and d functions (on H, x2c-TZVPall with a diffuse s). Each electronic state is the lowest found in ωB97X-D3(BJ), and the other methods start from it. Open shells are unrestricted, and so is a singlet where that was found to lower it. The main method is ωB97M-V, whose VV10 term is added after convergence, and B2GP-PLYP is a double hybrid. Each species has the spin that is lowest in ωB97M-V, unless all three other functionals put another lower. PBE0, and r²SCAN more so, tend to spread a hole or an extra electron too widely, which makes such ions too stable. An anion counts only if it holds its electron, in ωB97M-V and at its own structure, since the energy of one that doesn't depends on the basis.", "CCSD(T)": "On BHandHLYP's determinant of the same state, in x2c-QZVPPall with diffuse s to f functions (on H, x2c-TZVPPall with diffuse s and p). The empty orbitals are cut to the natural ones with fillings over about 10⁻⁴, and MP2 adds the rest. The valence is correlated, with the outer core of groups 1 to 12 and the filled d shell of groups 13 and 14. It isn't extrapolated to a complete basis.", "shared_terms": "Every method's value includes the same spin–orbit shift, from two-component X2C with Boettger's screening, in a split-valence basis, with 30% exact and 70% non-collinear Slater exchange, whose spin part is scaled where a transition metal's spin would otherwise change. In tests that scaling itself lowered a state by up to 0.14 eV (2% of an ionisation energy), and which states had it isn't recorded. The shift can also miss much of a degenerate level's lowering, which matters most in small radicals of heavy metals. Adiabatic values and thresholds are for 0 K, with the same unscaled zero-point energies. Vertical ones have none. An affinity is positive where the anion lies below the neutral.", "neutrals_whose_search_was_refined_in_PBE0-D3(BJ)_in_dft": ["WF4", "WF3"]}, "checks_against_measurements": ["On 24 measured vertical ionisation energies of transition metals' compounds (d⁰ and d¹⁰ halides and oxides, metallocenes and two carbonyls), ωB97M-V is off by a mean of 0.22 eV (2.3%), which passes the limit of 5% that was set beforehand, as do its trends. It had no case like this one, so this counts as unchecked.", "On 23 measured adiabatic ionisation energies of transition metals' compounds (small oxides, carbonyls, Cp compounds and three monofluorides), ωB97M-V is off by a mean of 0.22 eV (2.9%), which passes the limit of 5% that was set beforehand, as do its trends. It had no case like this one, so this counts as unchecked.", "On 36 measured adiabatic electron affinities of transition metals' compounds (mostly oxides and carbonyls, with only two halides), ωB97M-V is off by a mean of 0.20 eV (9.8%), which passes the limit of 12% that was set beforehand, as do its trends. It had no case like this one, so this counts as unchecked.", "On 14 measured vertical detachment energies (two thirds of them of metal halides' closed-shell anions), ωB97M-V is off by a mean of 0.13 eV (2.7%), but that is too few to judge. It gave no value for 1 more. Its mean signed error is -2.0%, and its largest is 0.22 eV. Its differences between related molecules are 17% off, and 5 of the 5 that are clearly not zero have the right sign. The other methods' mean errors are PBE0-D3(BJ) 11.1% on 14, r²SCAN-D4 15.0% on 14, B2GP-PLYP-D3(BJ) 5.4% on 14, CCSD(T) 1.2% on 14.", "On 16 measured thresholds of dissociative ionisation (of halomethanes, three hydrides and three carbonyls), ωB97M-V is off by a mean of 0.25 eV (2.1%), which passes the limit of 3% that was set beforehand, as do its trends. It had no case like this one, so this counts as unchecked.", "Vertical affinities and the other thresholds have no check of their own."], "check_of_the_search": "120 of these molecules, of up to 25 atoms, were drawn at random and calculated again from other starts, with twice the search. Of 63 main-group ones, 59 kept their ionisation energies and adiabatic affinity within 0.05 eV (about 0.5% of an ionisation energy), and in 1 a value changed by over 0.2 eV or only one search found the ion. Of 57 with a transition metal, 54 kept their ionisation energies and adiabatic affinity within 0.05 eV (about 0.5% of an ionisation energy), and in none a value changed by over 0.2 eV or only one search found the ion.", "check_in_a_second_code": "Psi4 1.11 repeated ωB97M-V's single points for 56 small molecules drawn at random, from its own first guess and with no search for the electronic state. Of 99 adiabatic ionisation energies and affinities, 88 agree within 0.02 eV (about 0.2% of an ionisation energy, or 1% of an affinity), and 9 differ by over 0.1 eV. In 8 of those Psi4's total energies are the higher, as they would be if it stopped in a higher state. The median difference is 0.3 meV. ", "doubts": ["Some of these results are doubtful; see the notes after them."], "ionisation": {"vertical_ionisation_energy": {"eV": {"ωB97M-V": 10.1, "PBE0-D3(BJ)": 9.85, "r²SCAN-D4": 9.6, "B2GP-PLYP-D3(BJ)": 9.9, "CCSD(T)": 10.0}, "agreement": "They agree on its sign, and span 0.50 eV (5% of ωB97M-V's).", "of_which_eV": {"spin–orbit": 0.13}}, "adiabatic_ionisation_energy": {"eV": {"ωB97M-V": 9.06, "PBE0-D3(BJ)": 8.81, "r²SCAN-D4": 8.69, "B2GP-PLYP-D3(BJ)": 8.96, "CCSD(T)": 9.1}, "agreement": "They agree on its sign, and span 0.41 eV (5% of ωB97M-V's).", "of_which_eV": {"zero-point": 0.02, "spin–orbit": 0.06}}, "the_ion's_relaxation_from_the_neutral's_structure_in_ωB97M-V_eV": -0.99, "the_orbital_that_is_emptied_in_ωB97M-V": {"percent_on": {"W 5d": 67, "W 6s": 27, "F 2p": 5}, "rms_radius_Å": 1.4, "without_that_electron_it_is_a": "doublet"}}, "attachment": {"vertical_electron_affinity": {"eV": {"ωB97M-V": 1.4, "PBE0-D3(BJ)": 1.44, "r²SCAN-D4": 1.33, "B2GP-PLYP-D3(BJ)": 1.39, "CCSD(T)": 1.4}, "agreement": "They agree on its sign, and span 0.11 eV (8% of ωB97M-V's).", "of_which_eV": {"spin–orbit": 0.0}}, "adiabatic_electron_affinity": {"eV": {"ωB97M-V": 2.03, "PBE0-D3(BJ)": 1.99, "r²SCAN-D4": 1.92, "B2GP-PLYP-D3(BJ)": 1.99, "CCSD(T)": 2.05}, "agreement": "They agree on its sign, and span 0.13 eV (6% of ωB97M-V's).", "of_which_eV": {"zero-point": 0.05, "spin–orbit": -0.01}}, "anion's_vertical_detachment_energy": {"eV": {"ωB97M-V": 2.45, "PBE0-D3(BJ)": 2.42, "r²SCAN-D4": 2.23, "B2GP-PLYP-D3(BJ)": 2.47, "CCSD(T)": 2.48}, "agreement": "They agree on its sign, and span 0.25 eV (10% of ωB97M-V's).", "of_which_eV": {"spin–orbit": -0.06}}, "the_ion's_relaxation_from_the_neutral's_structure_in_ωB97M-V_eV": -0.59, "the_extra_electron's_orbital_in_the_relaxed_anion_in_ωB97M-V": {"percent_on": {"W 5d": 79, "F 2p": 15}, "rms_radius_Å": 1.3, "note": "One of the two states is a broken-symmetry singlet, which can make this orbital too local.", "without_that_electron_it_is_a": "singlet"}}, "breaking": {"a_threshold_is": "The least energy that an electron has to bring, for two parts at rest in their lowest forms. An ion can appear later than that, since no barrier or rate of breaking is calculated, and attachment happens only at the molecule's resonances, which aren't calculated either. A negative threshold means that the step gives out energy. To break a bond into neutrals or an ion pair, an electron usually has to excite the molecule first, which can take several eV more than the energy given. Only the breaks that are listed were calculated, and another, such as one within a ligand or the loss of H2 or HX, may need less.", "breaks": [{"parts": [{"species": "WF3", "name": "tungsten trifluoride", "spins": {"WF3": "quartet", "WF3⁺": "singlet", "WF3⁻": "triplet"}, "in_ωB97M-V_eV": {"adiabatic ionisation energy": 8.37, "adiabatic electron affinity": 1.26}}, {"species": "F", "name": "fluorine atom", "spins": {"F": "doublet", "F⁺": "triplet", "F⁻": "singlet"}, "in_ωB97M-V_eV": {"adiabatic ionisation energy": 17.43, "adiabatic electron affinity": 3.34}}], "thresholds": [{"bond dissociation energy at 0 K": "WF4 → WF3 + F", "eV": {"ωB97M-V": 5.51, "PBE0-D3(BJ)": 5.2, "r²SCAN-D4": 5.56, "B2GP-PLYP-D3(BJ)": 5.47, "CCSD(T)": 5.45}, "agreement": "They agree on its sign, and span 0.36 eV (7% of ωB97M-V's).", "of_which_eV": {"zero-point": -0.08, "spin–orbit": 0.13}}, {"dissociative ionisation": "e⁻ + WF4 → WF3⁺ + F + 2 e⁻", "eV": {"ωB97M-V": 13.88, "PBE0-D3(BJ)": 13.72, "r²SCAN-D4": 13.83, "B2GP-PLYP-D3(BJ)": 13.9, "CCSD(T)": 13.96}, "agreement": "They agree on its sign, and span 0.24 eV (2% of ωB97M-V's).", "of_which_eV": {"zero-point": -0.07, "spin–orbit": -0.17}, "dissociation_energy_of_WF4⁺_into_these_in_ωB97M-V_eV": 4.82}, {"dissociative ionisation": "e⁻ + WF4 → WF3 + F⁺ + 2 e⁻", "eV": {"ωB97M-V": 22.94, "PBE0-D3(BJ)": 22.63, "r²SCAN-D4": 23.08, "B2GP-PLYP-D3(BJ)": 22.84, "CCSD(T)": 22.78}, "agreement": "They agree on its sign, and span 0.45 eV (2% of ωB97M-V's).", "of_which_eV": {"zero-point": -0.08, "spin–orbit": 0.13}, "dissociation_energy_of_WF4⁺_into_these_in_ωB97M-V_eV": 13.87}, {"dissociative attachment": "e⁻ + WF4 → WF3⁻ + F", "eV": {"ωB97M-V": 4.25, "PBE0-D3(BJ)": 4.11, "r²SCAN-D4": 4.45, "B2GP-PLYP-D3(BJ)": 4.22, "CCSD(T)": 4.14}, "agreement": "They agree on its sign, and span 0.34 eV (8% of ωB97M-V's).", "of_which_eV": {"zero-point": -0.1, "spin–orbit": 0.13}, "dissociation_energy_of_WF4⁻_into_these_in_ωB97M-V_eV": 6.29}, {"dissociative attachment": "e⁻ + WF4 → WF3 + F⁻", "eV": {"ωB97M-V": 2.17, "PBE0-D3(BJ)": 1.98, "r²SCAN-D4": 2.27, "B2GP-PLYP-D3(BJ)": 2.12, "CCSD(T)": 2.11}, "agreement": "They agree on its sign, and span 0.29 eV (13% of ωB97M-V's).", "of_which_eV": {"zero-point": -0.08, "spin–orbit": 0.13}, "dissociation_energy_of_WF4⁻_into_these_in_ωB97M-V_eV": 4.21}, {"ion pair": "e⁻ + WF4 → WF3⁺ + F⁻ + e⁻", "eV": {"ωB97M-V": 10.55, "PBE0-D3(BJ)": 10.5, "r²SCAN-D4": 10.55, "B2GP-PLYP-D3(BJ)": 10.55, "CCSD(T)": 10.62}, "agreement": "They agree on its sign, and span 0.12 eV (1% of ωB97M-V's).", "of_which_eV": {"zero-point": -0.07, "spin–orbit": -0.17}}]}], "notes": ["In ωB97M-V the lowest dissociative ionisation here is e⁻ + WF4 → WF3⁺ + F + 2 e⁻, at 13.88 eV. It's the lowest in the other methods too.", "In ωB97M-V the lowest dissociative attachment here is e⁻ + WF4 → WF3 + F⁻, at 2.17 eV. It's the lowest in the other methods too."]}, "structures": [{"species": "WF4", "spin": "singlet", "spins_relaxed": ["singlet", "triplet"], "electronic_energies_of_other_low_spins_over_this_one_eV": {"triplet": {"ωB97M-V": 0.58, "PBE0-D3(BJ)": 0.41, "r²SCAN-D4": 0.52, "B2GP-PLYP-D3(BJ)": 0.58}}, "in_ωB97X-D3(BJ)": {"parts": [{"part": "W", "count": 1, "Hirshfeld_charge_e": 0.69}, {"part": "F", "count": 4, "distances_Å": {"W–F": 1.831}, "Hirshfeld_charge_e": -0.17}], "angles_degrees": {"F–W–F": [91, 162]}, "zero_point_energy_eV": 0.239, "harmonic_wavenumbers_cm⁻¹": "97 162 200 203 299 691 722 723 756", "atoms_Å": "W 0.000 0.000 0.000; F 0.046 -1.754 -0.523; F 0.422 1.773 0.176; F 0.827 -0.402 1.583; F -1.296 0.383 -1.235"}}, {"species": "WF4⁺", "spin": "doublet", "⟨S²⟩_in_ωB97M-V": 0.75, "starts_relaxed": {"by the learned potential": 20, "by DFT": 9}, "in_ωB97X-D3(BJ)": {"parts": [{"part": "W", "count": 1, "Hirshfeld_charge_e": 1.27, "Hirshfeld_spin": 0.81}, {"part": "F", "count": 4, "distances_Å": {"W–F": 1.792}, "Hirshfeld_charge_e": -0.07, "Hirshfeld_spin": 0.05}], "angles_degrees": {"F–W–F": [101, 129]}, "zero_point_energy_eV": 0.256, "harmonic_wavenumbers_cm⁻¹": "166 171 177 180 234 776 806 806 820", "atoms_Å": "W 0.000 0.000 0.000; F 0.502 -1.558 -0.729; F 0.811 1.595 -0.097; F 0.192 -0.365 1.743; F -1.505 0.331 -0.914"}}, {"species": "WF4⁻", "spin": "doublet", "⟨S²⟩_in_ωB97M-V": 0.76, "spins_relaxed": ["doublet", "quartet"], "electronic_energies_of_other_low_spins_over_this_one_eV": {"quartet": {"ωB97M-V": 0.22, "PBE0-D3(BJ)": 0.05, "r²SCAN-D4": 0.19, "B2GP-PLYP-D3(BJ)": 0.19}}, "starts_relaxed": {"by the learned potential": 40, "by DFT": 16}, "in_ωB97X-D3(BJ)": {"parts": [{"part": "W", "count": 1, "Hirshfeld_charge_e": 0.2, "Hirshfeld_spin": 0.85}, {"part": "F", "count": 4, "distances_Å": {"W–F": 1.908}, "Hirshfeld_charge_e": -0.3, "Hirshfeld_spin": 0.04}], "angles_degrees": {"F–W–F": [86, 94, 180]}, "zero_point_energy_eV": 0.191, "harmonic_wavenumbers_cm⁻¹": "125 150 175 227 280 298 579 605 646", "atoms_Å": "W 0.000 0.000 0.000; F -0.195 -1.842 -0.454; F 0.194 1.842 0.455; F 1.078 -0.348 1.532; F -1.080 0.347 -1.531"}}], "notes_on_the_results": {"doubts": ["The doublet of WF3 lies too close to its quartet to be sure of its spin.", "The methods disagree on the spin of WF3⁺: the triplet is lower in PBE0-D3(BJ) and B2GP-PLYP-D3(BJ), by up to 0.09 eV. The relaxed WF3⁺ is taken as the singlet in every method.", "In ωB97M-V, WF3⁺ is a mixture of spins (⟨S²⟩ is 0.47, against 0.00 for a pure singlet), and no energy is corrected for that.", "In ωB97M-V, WF4 at the anion's structure is a mixture of spins (⟨S²⟩ is 0.26, against 0.00 for a pure singlet), and no energy is corrected for that."]}, "run_times": ["ωB97X-D3(BJ) relaxations of a neutral species, with its vibrations, and its single points in four functionals and with spin–orbit coupling, and its ions at that structure, its Hartree–Fock orbitals and its dipole in small fields, in PySCF, 3 runs (1 to 5 atoms): 14 to 690 s each on 4 vCPUs (AMD EPYC).", "CCSD(T) in a quadruple-zeta basis, in PySCF, 12 runs (4 to 5 atoms): 199 to 1,438 s each on 16 vCPUs (AMD EPYC, Intel Xeon).", "search over the ions' shapes, conformers and spins, with the learned potential OrbMol-v2, 2 runs (4 to 5 atoms): 17 to 27 s each on 4 vCPUs (AMD EPYC).", "ωB97X-D3(BJ) relaxations of a cation, with its vibrations, and its single points in four functionals and with spin–orbit coupling, in PySCF, 3 runs (1 to 5 atoms): 10 to 756 s each on 4 vCPUs (AMD EPYC).", "ωB97X-D3(BJ) relaxations of an anion, with its vibrations, and its single points in four functionals and with spin–orbit coupling, in PySCF, 3 runs (1 to 5 atoms): 13 to 1,138 s each on 4 vCPUs (AMD EPYC).", "CCSD(T) in a quadruple-zeta basis, in PySCF, 3 runs (1 atoms): 7 to 8 s each on 4 vCPUs (AMD EPYC).", "a repeat of two charges' ωB97M-V single points, for the orbital between them, in PySCF (5 atoms): 70 s on 4 vCPUs (AMD EPYC)."]}